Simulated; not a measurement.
{"formula": "Ba2AtBrF2", "space_group": "P4mm", "property": "relaxed structure and formation energy", "method": {"name": "r²SCAN+rVV10", "program": "our DFT code", "known_error": "On compounds with a large volume per atom in our tests, it missed measured formation enthalpies by 0.06 eV per atom and volumes by 1.7% on average."}, "notes": ["A learned potential took the relaxation's first steps, and DFT finished it. No distortion of lower symmetry was looked for, except any that an order of spins or orbitals brings, so the crystal may be unstable against one.", "The values with spin–orbit coupling rest on a further run, with no atom moved. All the others leave it out. In our tests on six compounds, our DFT code and VASP differed by 0.01 eV per atom on average in the coupling's effect on the formation energy.", "The hull is built from a list of measured and predicted phases of these elements, in the same method. Most of those were relaxed by a learned potential and then loosely by DFT, which in a few left the potential's cell as it was.", "A label such as Ba1 counts that element's sites, in the structure's order.", "Our list of phases has no other structure of this formula, so none was compared.", "Nearly all the compounds of At from which the hull is built are copies of like elements' compounds, so a missing competing phase is likelier than usual.", "Spin–orbit coupling, left out unless a result names it, is strong in At. In our r²SCAN tests it raised four astatides' formation energies by 0.2 eV per At atom, lowered KAtF₄'s by as much, and narrowed the astatides' gaps by up to 0.9 eV.", "Astatine has no stable isotope, so this crystal is radioactive.", "The gap of a halide in r²SCAN+rVV10 is typically 25 to 35% too narrow, by our tests.", "With spin–orbit coupling a gap in r²SCAN+rVV10 is usually too narrow, so it needn't be nearer the real one than the gap without."], "values": {"formation_energy_eV_per_atom": -3.27, "energy_above_hull_meV_per_atom": 14, "band_gap_eV": 4.48, "gap_is_direct": true, "least_direct_gap_eV": 4.48, "density_g_per_cm3": 5.93, "volume_Å3_per_atom": 28.13, "magnetic_order": "none", "formation_energy_with_spin_orbit_eV_per_atom": -3.231, "band_gap_with_spin_orbit_eV": 3.67, "least_direct_gap_with_spin_orbit_eV": 3.67, "dimensions_of_bonding": 3, "is_polar": true, "nearest_neighbours_Å": {"Ba–F": 2.63, "Ba–Br": 3.4, "Ba–At": 3.64}, "neighbours": {"Ba1": "4 F at 2.70 Å, 4 Br at 3.40 Å and 1 At at 3.69 Å [1 more At at 4.47 Å]", "Ba2": "4 F at 2.63 Å and 4 At at 3.64 Å [BaF₄At₄ square antiprism]", "At": "5 Ba (4 at 3.64 and 1 at 3.69 Å)", "Br": "4 Ba at 3.40 Å", "F": "4 Ba (2 at 2.63 and 2 at 2.70 Å)"}, "lowest_mixture_of_other_formulas": [{"formula": "BaAtF", "space_group": "P4/nmm", "share_of_atoms": 0.5, "formation_energy_eV_per_atom": -3.091, "structure_is_by_analogy": true}, {"formula": "BaBrF", "space_group": "P4/nmm", "share_of_atoms": 0.5, "formation_energy_eV_per_atom": -3.477, "structure_is_from": "the Materials Project"}], "energy_above_that_mixture_meV_per_atom": 14}, "structure": {"cell": {"a": 4.547, "c": 8.163}, "sites": [["Ba", "1a", 0, 0, 0], ["Ba", "1b", 0.5, 0.5, 0.3389], ["At", "1a", 0, 0, 0.5476], ["Br", "1b", 0.5, 0.5, 0.8663], ["F", "2c", 0.5, 0, 0.1777]], "relaxed_in": "r²SCAN+rVV10", "before_relaxation": {"source": "a guess, made by putting other elements into another crystal's structure, with its cell estimated from like compounds, by learned potentials and a fit to DFT's volumes", "space_group": "P4mm", "cell": {"a": 4.642, "c": 8.221}, "sites": [["Ba", "1a", 0, 0, 0], ["Ba", "1b", 0.5, 0.5, 0.3308], ["At", "1a", 0, 0, 0.5473], ["Br", "1b", 0.5, 0.5, 0.8657], ["F", "2c", 0.5, 0, 0.1766]]}}, "notes_on_the_results": {"notes": ["Through its 4 Br and 4 F, Ba1 shares faces with 4 Ba, edges with 4 Ba, and corners with 4 Ba. Through its 4 F, Ba2 shares edges with 4 Ba, and corners with 4 Ba (Ba–F–Ba 120°). That count leaves out At.", "The formation energy is relative to bcc Ba, solid At₂ (a calculated form, as the solid has never been made), solid Br₂ and F₂ molecules.", "The relaxed crystal is itself among the listed phases, one built by analogy with a form of Ba₂IBrF₂.", "No moments survive from a start with parallel spins.", "The band gap is direct, at Γ."]}, "run_times": {"relaxation_and_ground_state": ["The learned potential PET-MAD, first guess at the structure, which DFT may not use (6 atoms): 22 s on 4 vCPUs (Intel Xeon).", "Our DFT code, r²SCAN+rVV10 single point, 3 runs (6 atoms): from 12 s (36 k-points) to 33 s (75 k-points, spin-polarised) on 4 vCPUs (Intel Xeon), summing to 65 s.", "Our DFT code, r²SCAN+rVV10 relaxation (6 atoms, 75 k-points, 11 steps): 1.9 min on 4 vCPUs (Intel Xeon).", "Our DFT code, r²SCAN+rVV10 single point with band energies, 2 runs (6 atoms, 75 k-points): 14 s (bands at 3 k-points) and 22 s (bands at 58 k-points) on 4 vCPUs (Intel Xeon).", "Our DFT code, r²SCAN+rVV10+SOC single point with band energies (6 atoms, 36 k-points, bands at 10 k-points): 53 s on 4 vCPUs (Intel Xeon).", "Our DFT code, r²SCAN+rVV10+SOC single point with band energies (6 atoms, 36 k-points, with a search for the band edges over many further k-points): 37 s on 16 vCPUs (Intel Xeon).", "Together these used 29 vCPU-minutes."]}}